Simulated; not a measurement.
{"formula": "Ba3P3O10Cl", "space_group": "Pca2_1", "property": "relaxed structure and ground state", "method": {"name": "LDA", "program": "dft", "in_general": "The crystal is relaxed with density functional theory in a plane-wave PAW code, using LDA, the local density approximation, with spin. DFT starts from a learned potential's guess (PET-MAD or PET-OMat) where that lies near the starting structure, and from the starting structure too where the guess goes far. A few collinear magnetic orders are tried wherever a moment survives, and the relaxation keeps the starting symmetry unless such an order lowers it. All this is at 0 K, for perfectly ordered crystals, without zero-point energy, spin–orbit coupling, a Hubbard U or long-range dispersion forces.", "caveats": ["Its PAW files were made for PBE, and in tests two programs' LDA formation energies typically differed by 0.01 eV per atom, and by 0.02 in oxides."]}, "structure": {"cell": {"a": 13.971, "b": 5.461, "c": 13.951}, "sites": [["Ba", "4a", 0.0574, 0.0153, 0], ["Ba", "4a", 0.1814, 0.4987, 0.4256], ["Ba", "4a", 0.2035, 0.9966, 0.7133], ["P", "4a", 0.0353, 0.5029, 0.6513], ["P", "4a", 0.0874, 0.5176, 0.862], ["P", "4a", 0.1804, 0.4903, 0.1301], ["O", "4a", 0.0095, 0.5218, 0.9372], ["O", "4a", 0.0311, 0.5539, 0.7624], ["O", "4a", 0.0502, 0.2364, 0.6315], ["O", "4a", 0.0687, 0.4048, 0.1253], ["O", "4a", 0.101, 0.6817, 0.6027], ["O", "4a", 0.1409, 0.2764, 0.8589], ["O", "4a", 0.1537, 0.7373, 0.8699], ["O", "4a", 0.1861, 0.7425, 0.0859], ["O", "4a", 0.2134, 0.4827, 0.233], ["O", "4a", 0.2239, 0.2871, 0.0695], ["Cl", "4a", 0.116, 0.9954, 0.355]], "relaxed_in": "LDA", "starting_structure": "a measured one from the Crystallography Open Database", "before_relaxation": {"space_group": "Pca2_1", "cell": {"a": 14.277, "b": 5.597, "c": 14.159}, "sites": [["Ba", "4a", 0.0577, 0.0127, 0], ["Ba", "4a", 0.1829, 0.4991, 0.4269], ["Ba", "4a", 0.2027, 0.9973, 0.7132], ["P", "4a", 0.0349, 0.5034, 0.6515], ["P", "4a", 0.0852, 0.5137, 0.8594], ["P", "4a", 0.1774, 0.4913, 0.1316], ["O", "4a", 0.0082, 0.5182, 0.9326], ["O", "4a", 0.0298, 0.5447, 0.7604], ["O", "4a", 0.0508, 0.2467, 0.6299], ["O", "4a", 0.0676, 0.4099, 0.1254], ["O", "4a", 0.098, 0.6797, 0.605], ["O", "4a", 0.1385, 0.2804, 0.8571], ["O", "4a", 0.1481, 0.7301, 0.8671], ["O", "4a", 0.1841, 0.7352, 0.0879], ["O", "4a", 0.208, 0.4827, 0.2329], ["O", "4a", 0.2205, 0.2921, 0.0728], ["Cl", "4a", 0.1205, 0.9963, 0.3612]]}}, "values": {"volume_Å3_per_atom": 15.65, "density_g_per_cm3": 4.37, "formation_energy_eV_per_atom": -3.026, "band_gap_eV": 5.42, "least_direct_gap_eV": 5.42, "magnetic_order": "none"}, "measured": ["Measured at an unlisted temperature: a = 14.277 Å, b = 5.597 Å and c = 14.159 Å (Yu et al., Journal of the American Chemical Society, 2013; COD 4120694). The relaxed volume is 5.9% smaller. In the measured cell, the relaxed fractional coordinates put every atom within 0.11 Å of its measured place."], "notes_on_the_results": {"notes": ["Relaxed Ba₃P₃O₁₀Cl: space group Pca2_1, 68 atoms in the primitive cell, 15.65 Å³ per atom, 4.37 g/cm³", "Neighbours: Ba1 has 9 O at 2.62 to 3.11 Å and 1 Cl at 3.16 Å. Ba2 has 7 O at 2.67 to 3.19 Å and 2 Cl at 3.03 and 3.06 Å [2 more O at 3.70 to 3.75 Å]. Ba3 has 8 O at 2.69 to 3.05 Å and 1 Cl at 3.20 Å [1 more O at 3.48 Å]. P1, P2 and P3 have 4 O at 1.50 to 1.63 Å. O1, O5, O6, O9 and O10 have 1 P at 1.50 to 1.52 Å and 3 Ba at 2.67 to 3.11 Å. O2 has 2 P at 1.58 and 1.61 Å (144° apart). O3 has 1 P at 1.50 Å and 2 Ba at 2.74 and 2.76 Å. O4 has 2 P at 1.58 and 1.63 Å (141° apart) and 1 Ba at 2.76 Å. O7 has 1 P at 1.52 Å and 3 Ba (1 at 2.69, 1 at 2.72 and 1 at 2.76 Å). O8 has 1 P at 1.51 Å and 3 Ba (1 at 2.62, 1 at 2.73 and 1 at 3.19 Å). Cl has 4 Ba at 3.03 to 3.20 Å. The shortest Ba–P distance is 3.35 Å.", "Formation energy: −3.026 eV per atom, from bcc Ba (space group Im-3m), black P (space group Cmce; measured enthalpies usually start from red P or else from white P, which lies higher), O₂ molecules and Cl₂ molecules.", "Magnetism: no moments survive from a start with parallel spins.", "Band gap (LDA): 5.42 eV, direct, at Γ."]}, "run_times": {"this_calculation": ["The learned potential PET-MAD, first guess at the structure, which DFT may not use (68 atoms): 23 s on 4 vCPUs (Intel Xeon).", "LDA single point, 2 runs (68 atoms): 57 s (8 k-points, spin-polarised) and 84 s (40 k-points) on 16 vCPUs (Intel Xeon).", "LDA relaxation (68 atoms, 8 k-points, 8 steps): 31 s on 16 vCPUs (AMD EPYC).", "LDA single point with band energies, 2 runs (68 atoms, 12 k-points): 95 s (bands at 7 k-points) and 3.1 min (bands at 68 k-points) on 16 vCPUs (Intel Xeon).", "Together these used 2.0 vCPU-hours."]}}